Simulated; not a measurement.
{"formula": "Mg2Rh5AgB2", "space_group": "P4/mbm", "property": "orbital make-up of the electronic states", "method": {"name": "r²SCAN, with Löwdin's projections of the states", "program": "our DFT code", "known_error": "In our tests on 61 crystals, our DFT code and VASP agreed within 0.05 eV on a centre and 1 point on a share nine times in ten, but another choice of orbitals often changes a share by 10 to 60% of itself, and typically moves a centre by 0.1 eV, or by 0.3 for an early metal's d and 0.7 for a metal's p."}, "notes": ["Our DFT code projects the states on free atoms' orbitals, made orthogonal by Löwdin's method, and our own script averages over energy, so counts and shares are approximate.", "A shell's centre is the mean energy of the middle 80% of its filled states, over all its element's atoms, and its marks are the means around their 10% and 90% points. Its count includes its share of the bonds, so a formally empty shell has one too.", "Energies are from the Fermi level, and states are counted down to −12 eV, or −17 for B 2p. A shell may have gaps between its marks, so its centre is a mean and needn't be a level. Weight in a distant band can pull a mark far out, and the centre too.", "Densities of states are of both spins, and are converged to about 5%, except beside narrow peaks and in dips. Those at the Fermi level are averaged over about 0.1 eV, so beside a steep edge they take in its tail.", "The rest of the states lies in shells that aren't named, such as most elements' outer s, or in no orbital, as between the atoms. Most metals' empty p shells aren't projected on, so their neighbours' counts and shares take in part of that weight."], "structure": {"cell": {"a": 9.547, "c": 2.921}, "sites": [["Mg", "4g", 0.1778, 0.6778, 0], ["Rh", "2c", 0, 0.5, 0.5], ["Rh", "8j", 0.0705, 0.2256, 0.5], ["Ag", "2a", 0, 0, 0], ["B", "4g", 0.3752, 0.8752, 0]], "relaxed_in": "r²SCAN", "starting_structure": "a calculated one from the Alexandria database"}, "values": {"filled_shells": {"Rh 4d": {"electrons_per_atom": 8.4, "centre_eV": -2.54, "lower_mark_eV": -5.3, "upper_mark_eV": -0.7}, "Ag 4d": {"electrons_per_atom": 9.7, "centre_eV": -4.63, "lower_mark_eV": -5.7, "upper_mark_eV": -2.1}, "B 2p": {"electrons_per_atom": 2.4, "centre_eV": -4.5, "lower_mark_eV": -6.2, "upper_mark_eV": -1.4}}, "states_at_the_fermi_level_per_eV_per_atom": 0.38, "mean_states_per_eV_per_atom_in_ranges_from_the_fermi_level": {"−1.5 to 0 eV": 1.02, "−0.3 to 0 eV": 0.39, "0 to 0.3 eV": 0.37, "0 to 1.5 eV": 0.29}, "shares_at_the_fermi_level_percent": {"Rh 4d": 73, "B 2p": 7, "Ag 4d": 4, "the rest": 16}, "states_at_the_fermi_level_per_eV_per_atom_of_its_element": {"Rh 4d": 0.55, "Ag 4d": 0.15, "B 2p": 0.13}}, "ground_state": {"method": "r²SCAN", "program": "our DFT code", "energy_above_hull_meV_per_atom": 21, "magnetic_order": "none"}, "notes_on_the_results": {"notes": ["Within 1.5 eV of the Fermi level the density of states, per eV and atom and averaged over about 0.1 eV, is highest (1.45) at the lower end of that range. Within 1.5 eV of the Fermi level it is lowest (0.20) at +0.75 eV."]}, "run_times": {"this_property": ["Our DFT code, r²SCAN single point with density of states (20 atoms, 192 k-points, 1,078-point k-mesh for the density of states): 78 s on 16 vCPUs (Intel Xeon)."]}}